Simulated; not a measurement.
{"formula": "La2PuS5", "space_group": "Pnma", "property": "relaxed structure and formation energy", "method": {"name": "r²SCAN", "program": "dft", "known_error": "On compounds of Pa to Cm in our tests, with or without rVV10, it missed over 50 measured formation enthalpies by 0.07 to 0.08 eV per atom and 147 volumes by 2.2% on average."}, "notes": ["A learned potential took the relaxation's first steps, and DFT finished it. No distortion of lower symmetry was looked for, except any that an order of spins or orbitals brings, so the crystal may be unstable against one.", "The values with spin–orbit coupling rest on a further run, with no atom moved and the spins started along c. All the others leave it out. With Pa to Cm we haven't tested the coupling's effect on the formation energy against measurement, and it can differ much between functionals and between programs.", "The hull is built from a list of measured and predicted phases of these elements, in the same method. Most of those were relaxed by a learned potential and then loosely by DFT, which in a few left the potential's cell as it was.", "In our tests the cohesive energies of Th to Cm missed by up to 1 eV per atom.", "The density takes Pu's mass number as 244.", "A label such as S1 counts that element's sites, in the structure's order.", "Our list of phases has no other structure of this formula, so none was compared.", "A partly filled 5f shell has several states in r²SCAN, and a calculation can end in one that is up to 0.1 eV per atom above the lowest, with another gap and another ranking of the magnetic orders.", "The moments on plutonium are the spins alone, without the orbital moment, which opposes the spin and is usually as large or larger. The real moments on plutonium, and their order, may be quite different, or they may vanish. With five 5f electrons plutonium's real moment is about 1 μB at most, and with six it is zero, so a larger spin here doesn't mean a larger real moment.", "Plutonium has no stable isotope, so this crystal is radioactive.", "r²SCAN can choose the wrong magnetic order, or give one to a crystal that really has none."], "caution": "Some of these results are doubtful; see the notes after them.", "values": {"formation_energy_eV_per_atom": -2.302, "energy_above_hull_meV_per_atom": 0, "cohesive_energy_eV_per_atom": 5.54, "band_gap_eV": 0.24, "gap_is_direct": true, "least_direct_gap_eV": 0.24, "density_g_per_cm3": 6.04, "volume_Å3_per_atom": 23.46, "magnetic_order": "ferromagnetic", "kind_of_order_is_decided_in_this_method": false, "net_moment_μB_per_formula_unit": 4.0, "formation_energy_with_spin_orbit_eV_per_atom": -2.314, "band_gap_with_spin_orbit_eV": 0.29, "dimensions_of_bonding": 3, "is_polar": false, "nearest_neighbours_Å": {"Pu–S": 2.7, "La–S": 2.97}, "neighbours": {"La": "9 S (8 at 2.97 to 3.10 and 1 at 3.86 Å)", "Pu": "7 S at 2.70 to 2.98 Å", "S1": "4 La (2 at 2.97 and 2 at 2.98 Å) and 1 Pu at 2.98 Å", "S2": "1 Pu at 2.75 Å and 4 La (2 at 3.02 and 2 at 3.10 Å)", "S3": "1 Pu at 2.76 Å and 4 La (2 at 2.98 and 2 at 3.02 Å)", "S4": "2 Pu at 2.70 and 2.71 Å and 3 La (1 at 2.98, 1 at 3.02 and 1 at 3.86 Å)"}, "lowest_mixture_of_other_formulas": [{"formula": "La2S3", "space_group": "Pnma", "share_of_atoms": 0.365, "formation_energy_eV_per_atom": -2.517, "structure_is_from": "the Materials Project"}, {"formula": "Pu3S5", "space_group": "Pnma", "share_of_atoms": 0.333, "formation_energy_eV_per_atom": -2.052, "structure_is_by_analogy": true}, {"formula": "La10S19", "space_group": "P4_2/n", "share_of_atoms": 0.302, "formation_energy_eV_per_atom": -2.214, "structure_is_from": "the Materials Project"}], "energy_above_that_mixture_meV_per_atom": -32}, "structure": {"cell": {"a": 11.953, "b": 8.287, "c": 7.579}, "sites": [["La", "8d", 0.1738, 0.0017, 0.0369], ["Pu", "4c", 0.0051, 0.25, 0.5549], ["S", "4c", 0.0024, 0.25, 0.9484], ["S", "4c", 0.1914, 0.25, 0.3417], ["S", "4c", 0.289, 0.25, 0.8186], ["S", "8d", 0.0891, 0.5343, 0.6697]], "relaxed_in": "r²SCAN", "before_relaxation": {"source": "a calculated one from the Alexandria database", "space_group": "Pnma", "cell": {"a": 11.971, "b": 8.218, "c": 7.574}, "sites": [["La", "8d", 0.1741, 0.0018, 0.0369], ["Pu", "4c", 0.0045, 0.25, 0.5529], ["S", "4c", 0.0018, 0.25, 0.9512], ["S", "4c", 0.1923, 0.25, 0.3409], ["S", "4c", 0.2885, 0.25, 0.8185], ["S", "8d", 0.0896, 0.5344, 0.6682]]}}, "notes_on_the_results": {"notes": ["Through its 9 S, La shares faces with 5 La and 1 Pu, edges with 4 Pu, and corners with 8 La and 1 Pu. Through its 7 S, Pu shares faces with 2 La, edges with 8 La and 2 Pu, and corners with 2 La.", "The formation energy is relative to double hcp La, distorted δ-Pu (not its usual form, antiferromagnetic in r²SCAN, unlike the real metal) and orthorhombic S₈.", "The relaxed crystal is itself among the listed phases, one built by analogy with a form of La₂US₅.", "The magnetic order is undecided, since an order that lay near or below parallel spins in rougher runs has no final run on this structure.", "A distortion to a lower symmetry strains the crystal by up to 0.2% and shifts atoms by up to 0.04 Å, which is averaged out in the structure that is given.", "The band gap is direct, at Γ. Both edges of the gap belong to the majority spin. r²SCAN puts the filled 5f levels of plutonium too high and the empty ones too low, so the real gap may be much wider than r²SCAN's.", "Spin–orbit coupling changes the gap by at most a third, and on average narrows the direct gaps by under a third of the least one, so the bands are taken not to be inverted by it. Its band edges weren't searched for again with spin–orbit coupling, so its gap with that may be too wide."]}, "run_times": {"relaxation_and_ground_state": ["The learned potential PET-OMat, first guess at the structure, which DFT may not use (32 atoms): 7 s on 4 vCPUs (Intel Xeon).", "r²SCAN single point, 18 runs (spin-polarised): from 60 s (32 atoms, 24 k-points, light settings) to 15 min (64 atoms, 36 k-points) on 16 vCPUs (Intel Xeon), summing to 98 min.", "r²SCAN single point (64 atoms, 16 k-points, spin-polarised, light settings): 12 min on 32 vCPUs (Intel Xeon).", "r²SCAN relaxation, 4 runs (spin-polarised): from 9.1 min (32 atoms, 24 k-points, 8 steps) to 27 min (64 atoms, 36 k-points, 4 steps) on 16 vCPUs (Intel Xeon), summing to 64 min.", "r²SCAN single point with band energies, 3 runs (32 atoms, spin-polarised): from 2.3 min (24 k-points, bands at 15 k-points) to 9.0 min (60 k-points, bands at 88 k-points) on 16 vCPUs (Intel Xeon), summing to 17 min.", "r²SCAN+SOC single point with band energies (32 atoms, 24 k-points, bands at 15 k-points): 33 min on 16 vCPUs (Intel Xeon).", "Together these used 62 vCPU-hours."]}}